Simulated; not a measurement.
{"formula": "AlTi4N3", "space_group": "P6_3/mmc", "property": "the elastic constants, and the bulk, shear and Young's moduli, in HSE06+D3", "method": {"name": "small strains in HSE06, starting from the crystal as relaxed in HSE06+D3", "program": "dft", "run_in": "HSE06+D3", "as_run": ["The DFT code strained the relaxed crystal in HSE06+D3. Its stresses are corrected for a coarse k-mesh by runs of r²SCAN+rVV10. r²SCAN+rVV10 has next to no gap there, so a second coarse mesh checks that correction."], "in_general": "The crystal is relaxed in HSE06, with D3 dispersion if its ground state is in HSE06+D3 or has layers, chains or molecules, and strained slightly along each independent direction, in its magnetic order. Each cell's atoms are relaxed on a coarse k-mesh, and r²SCAN's change of stress on a fine one corrects for that, except in magnetic, correlated or nearly gapless insulators. The moduli are Hill's means at 0 K. The DFT code relaxes the crystal and each strained cell's atoms, and gives the stresses. Our own scripts combine them and fit the constants."}, "notes": ["The DFT code strained the relaxed crystal in HSE06+D3. Its stresses are corrected for a coarse k-mesh by runs of r²SCAN+rVV10. r²SCAN+rVV10 has next to no gap there, so a second coarse mesh checks that correction."], "structure": {"cell": {"a": 2.927, "c": 22.951}, "sites": [["Al", "2c", "1/3", "2/3", 0.25], ["Ti", "4e", 0, 0, 0.1552], ["Ti", "4f", "1/3", "2/3", 0.0541], ["N", "2a", 0, 0, 0], ["N", "4f", "1/3", "2/3", 0.6055]], "relaxed_in": "HSE06+D3", "starting_structure": "a measured one from the Crystallography Open Database"}, "values": {"bulk_modulus_in_HSE06+D3_in_GPa": 243, "shear_modulus_in_HSE06+D3_in_GPa": 187, "Young's_modulus_in_HSE06+D3_in_GPa": 447}, "notes_on_the_results": {"notes": ["Elastic constants in GPa (atoms relaxed under strains of about 2%, x along a and y in the plane of a and b): C₁₁ = 492, C₁₂ = 127, C₁₃ = 127, C₃₃ = 449, C₄₄ = 202.", "A polycrystal, by Hill's mean: bulk modulus 243 GPa, shear modulus 187 GPa, Young's modulus 447 GPa, Poisson's ratio 0.19.", "With 162 k-points on the coarse mesh in place of 64, the bulk and shear moduli are 243 and 188 GPa, and single strains' stiffnesses move by up to 2%.", "Held at HSE06+D3's lattice and not its own, and with its atoms relaxed, r²SCAN+rVV10 gives a bulk modulus of 266 GPa and a shear modulus of 187 GPa."], "on_the_method": {"caveats": ["With 162 k-points on the coarse mesh in place of 64, the bulk and shear moduli are 243 and 188 GPa, and single strains' stiffnesses move by up to 2%."]}}, "run_times": {"this_calculation": ["r²SCAN+rVV10 relaxation in a fixed cell for the elastic constants, 5 runs (16 atoms, 1,200 k-points): from 31 s to 1.8 min (both of those: 5 steps) on 16 vCPUs (AMD EPYC), summing to 5.0 min.", "HSE06+D3 relaxation in a fixed cell for the elastic constants, 4 runs (16 atoms, 64 k-points): from 86 s (5 steps) to 3.4 min (6 steps) on 16 vCPUs, summing to 10 min.", "r²SCAN+rVV10 single point for the elastic constants, 6 runs (16 atoms): from 6 s (64 k-points) to 10 s (162 k-points) on 4 vCPUs (AMD EPYC), summing to 49 s.", "r²SCAN+rVV10 single point for the elastic constants, 6 runs (16 atoms): from 5 s to 24 s (both of those: 1,200 k-points) on 16 vCPUs (AMD EPYC), summing to 67 s.", "HSE06+D3 single point for the elastic constants, 4 runs (16 atoms, 162 k-points): 52 s to 6.5 min each on 16 vCPUs (AMD EPYC), summing to 11 min.", "Together these used 7.4 vCPU-hours."]}}